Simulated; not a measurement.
{"step": "In–H → bare In + H in a nearby bond", "site": "a dangling bond on In, backed by two As and one O", "place": "0.7 Å into the InAs from interface 2, the lower cation-terminated (001) face of InAs under Al₂O₃", "stack": "Al₂O₃ on In-terminated InAs(001)", "series": ["H that leaves one passivated site, to end in a nearby bond (at H112, a dangling bond on In, backed by two As and one O) in a stack of Al₂O₃ on In-terminated InAs(001), by the charge", "the step X–H → bare X + H in a nearby bond (X is the site's own atom), at the dangling bonds in a stack of Al₂O₃ on In-terminated InAs(001)"], "model": "The clean cell has 256 atoms and is 12.2 × 12.2 Å in the plane. It repeats 16 Å of InAs and 13 Å of amorphous Al₂O₃, with no vacuum. The cell is a periodic stack of 16 Å of InAs(001), at its own r²SCAN lattice in the plane, and 13 Å of amorphous Al₂O₃, of about 3.2 g/cm³. The channel's two faces have 34 In–O and 2 In–H bonds. The film has just enough oxygen to close every shell. The learned potentials NEP89 and PET-MAD melted the film and cooled it over about 140 ps, with restraints that kept the faces' chosen bonds, the layers and a small dipole, and kept it from crystallising. It was chosen from several such quenches for a clean gap and a weak field in the channel, in r²SCAN. r²SCAN made and undid 24 defects in it, to let it settle, and relaxed its atoms and its period. A real interface has many local structures, and this is only one model.", "method": "Plane-wave PAW DFT in our DFT code, with waves that fade out about a cutoff of 510 eV and end at 561, the one k-point (¼, ¼, ¼) and 0.01 eV of Gaussian smearing. A model of springs sketched routes for this step, with its possible partners and the sides from which they meet. PET-MAD and another learned potential followed those, and proposed 2 routes. The meta-GGA r²SCAN took a single point at each one's top, and relaxed the ends of each, with all atoms free in a fixed lattice. It ran a climbing-image nudged elastic band of five inner images on 1 of them. The screened hybrid HSE06 then relaxed that route's ends and band again. The values in the double range-separated hybrid HISS are single points on HSE06's structures. The values in the GGA RPBE are single points on r²SCAN's structures. The periodic images of each stage's fitted dipole are removed by this study's own model of layered dielectrics. Every functional's start, top and end were solved with a search for lower electronic states. This is one step at one site of one model, and another mechanism can be lower. The energies have no vibrations, tunnelling or temperature.", "known_errors": "Against 10 measured activation energies of H₂'s reaction with dangling bonds and of the H's loss, with zero-point terms, HSE06 was 0.35 eV off on average (16% of their size). That missed our marks, but beat predicting no change between like cases. The others' mean misses were: HISS 0.36 eV (17%), r²SCAN 0.39 eV (18%). At the Si and Ge of a channel, its barriers counted from H₂ in the gas were on average 0.33 eV too low (21%), and its energies to free an H atom 0.48 eV too high (18%). Some of the measured barriers count from H₂ dissolved in the oxide, which could move that first error by 0.1 eV (6%) either way. Those are all in Si, SiGe, SiC or SiO₂, and no other material's, passivant's or step's energy was checked. In 162 cases drawn at random, a wider search from another seed found a top over 0.1 eV lower in r²SCAN for 11, by up to 1.05 eV (65% of its barrier). In 124 cases, VASP's r²SCAN barrier on the same structures differed by 0.01 eV on average (0.9%).", "notes": ["In HSE06 In8 doesn't end bare, but bonded to O138 and O202 too.", "In HSE06 and r²SCAN H257 ends on As13 alone, and not midway in a bond.", "In HSE06 and r²SCAN an atom over 5 Å away moves by over 0.4 Å between the ends, so the energies may include a change in the stack itself.", "The two paths differ in whether In6–O109 changes, so some of the functionals' spread may come from that.", "In HSE06, HISS, r²SCAN and RPBE the top has spin or a change of bonds elsewhere in the stack. Its energy then depends on this thin cell, so no barrier or reaction energy uses it.", "In HSE06, HISS, r²SCAN and RPBE the end has spin or a change of bonds elsewhere in the stack. Its energy then depends on this thin cell, so no barrier or reaction energy uses it."], "conventions": "The reaction energy is the end's less the start's. Each is this route's own local minimum, with the reactants or the products side by side, and their lowest form can lie well under it. Atoms keep their numbers in the clean stack, but for added ones and the site's own H, which follow those, and z runs across the layers. Each near atom is given in one periodic image, so a bond may cross the cell's edge. An IAO charge is an atom's charge in our DFT code's intrinsic atomic orbitals.", "bonds_in_HSE06": {"broken": ["In1–O101", "In1–O138", "In5–As13", "In8–H257", "O202–Al248"], "formed": ["In1–In2", "In5–O106", "In5–O124", "In8–O138", "In8–O202", "As13–H257", "O101–Al233"]}, "paths": {"HSE06": {"distance_along_it_angstrom": [0.0, 2.16, 3.57, 5.32, 7.11, 8.74, 10.32], "uncorrected_energy_eV": [0.0, 0.55, 0.65, 0.98, 0.95, 1.21, 0.28], "lengths_angstrom": {"In1–In2": [3.59, 3.6, 3.47, 3.36, 2.8, 2.81, 2.81], "In1–O101": [2.24, 2.26, 2.19, 2.19, 3.11, 3.38, 3.46], "In1–O138": [2.23, 2.42, 3.22, 3.39, 3.77, 3.75, 3.72], "In5–As13": [2.59, 2.59, 2.58, 2.6, 2.67, 3.1, 3.83], "In5–O106": [3.89, 4.02, 4.03, 3.75, 3.3, 2.69, 2.35], "In5–O124": [2.98, 3.08, 3.16, 2.94, 2.79, 2.35, 2.22], "In5–H257": [4.17, 2.88, 2.77, 3.13, 3.37, 2.73, 2.37], "In8–O138": [3.63, 3.18, 2.74, 2.63, 2.39, 2.46, 2.47], "In8–O202": [3.3, 2.38, 2.15, 2.19, 2.12, 2.16, 2.15], "In8–H257": [1.7, 1.71, 1.69, 2.04, 2.21, 2.33, 3.5], "As13–H257": [3.56, 2.91, 2.46, 1.58, 1.54, 1.53, 1.51], "O101–Al233": [3.58, 3.56, 3.46, 3.4, 2.27, 1.93, 1.9], "O202–Al248": [1.97, 2.83, 3.08, 3.08, 3.12, 3.07, 3.08]}}, "r²SCAN": {"distance_along_it_angstrom": [0.0, 2.11, 3.68, 5.52, 7.24, 8.75, 10.34], "uncorrected_energy_eV": [0.0, 0.43, 0.52, 0.9, 0.79, 1.03, 0.15], "lengths_angstrom": {"In1–In2": [3.59, 3.61, 3.51, 3.23, 2.81, 2.81, 2.81], "In1–O101": [2.24, 2.26, 2.19, 2.19, 3.16, 3.4, 3.46], "In1–O138": [2.25, 2.4, 3.13, 3.51, 3.75, 3.73, 3.72], "In5–As13": [2.6, 2.59, 2.58, 2.62, 2.7, 3.11, 3.8], "In5–O106": [3.83, 4.01, 3.96, 3.68, 3.17, 2.6, 2.34], "In5–O124": [2.92, 3.05, 3.09, 2.87, 2.68, 2.34, 2.23], "In5–H257": [4.16, 2.88, 2.88, 3.18, 3.38, 2.76, 2.34], "In6–O109": [2.8, 2.48, 2.37, 2.47, 2.44, 2.41, 2.47], "In8–O138": [3.57, 3.14, 2.69, 2.54, 2.37, 2.43, 2.43], "In8–O202": [3.29, 2.36, 2.16, 2.16, 2.13, 2.17, 2.16], "In8–H257": [1.7, 1.72, 1.69, 2.05, 2.17, 2.34, 3.52], "As13–H257": [3.55, 2.92, 2.43, 1.57, 1.54, 1.53, 1.51], "O101–Al233": [3.57, 3.56, 3.47, 3.37, 2.13, 1.92, 1.9], "O202–Al248": [1.97, 2.83, 3.1, 3.1, 3.13, 3.08, 3.09]}}}, "hydrogen's_vibrations_in_r²SCAN": {"moving_atoms_with_all_others_held": ["H257"], "harmonic_modes_per_cm": {"start": [486, 616, 1878], "top": [131, 437, 2042], "end": [469, 499, 2167]}, "note": "The top's unstable mode needs atoms that are held here, so it isn't among these, and the top's zero-point term keeps a mode too many.", "zero_point_energy_to_add_eV": {"barrier": {"H": -0.023, "D": -0.016}, "reverse_barrier": {"H": -0.033, "D": -0.023}, "reaction_energy": {"H": 0.01, "D": 0.007}}}, "electrons_in_HSE06": {"gap of InAs, eV": 0.25, "start": {"iao_charges": {"H257": -0.14, "In8": 0.56, "In5": 0.8, "As13": -0.29}}, "top": {"iao_charges": {"H257": 0.03, "In8": 0.96, "In5": 0.92, "As13": -0.16}}, "end": {"iao_charges": {"H257": -0.01, "In8": 0.92, "In5": 0.99, "As13": -0.06}}}, "ends_in_HSE06": {"start": [{"atom": "H257", "bonds_angstrom": {"In8": 1.701}}, {"atom": "In8", "bonds_angstrom": {"H257": 1.701, "O103": 2.126, "As16": 2.603, "As13": 2.613}, "bond_angles_degrees": [89.4, 104.7, 106.3, 109.3, 119.9, 127.2]}, {"atom": "In5", "bonds_angstrom": {"O109": 2.006, "O102": 2.186, "As13": 2.589, "As10": 2.632}, "bond_angles_degrees": [97.7, 99.0, 111.0, 111.6, 116.1, 120.3]}, {"atom": "As13", "bonds_angstrom": {"In23": 2.585, "In5": 2.589, "In8": 2.613, "In22": 2.62}, "bond_angles_degrees": [102.8, 107.4, 107.6, 108.6, 109.4, 120.3]}], "end": [{"atom": "H257", "bonds_angstrom": {"As13": 1.508}}, {"atom": "In8", "bonds_angstrom": {"O202": 2.148, "O103": 2.193, "O138": 2.472, "As13": 2.707, "As16": 2.812}}, {"atom": "In5", "bonds_angstrom": {"O109": 2.032, "O124": 2.215, "O106": 2.347, "O102": 2.355, "As10": 2.562}}, {"atom": "As13", "bonds_angstrom": {"H257": 1.508, "In23": 2.664, "In22": 2.691, "In8": 2.707}, "bond_angles_degrees": [94.3, 99.5, 109.0, 111.0, 118.8, 119.1]}]}, "near_atoms_in_HSE06_angstrom": {"start": {"H257": [1.83, 0.69, -1.23], "As13": [0.09, -0.04, 1.79], "In8": [1.48, 1.52, 0.22], "O102": [-2.33, -0.09, -0.94], "O138": [2.74, -1.46, -1.42], "In5": [-1.32, -1.6, 0.28], "O109": [0.2, -2.66, -0.49], "O165": [-0.09, 0.28, -3.17], "Al183": [-1.68, -0.31, -2.57], "Al139": [1.38, -2.55, -1.72], "In23": [-1.56, 1.43, 3.14], "O202": [1.4, 2.75, -2.85], "O103": [0.68, 3.39, -0.41], "In22": [1.69, -1.7, 3.01], "O124": [-1.71, -2.11, -2.64], "Al122": [-0.03, 2.05, -3.58], "Al182": [3.57, -0.31, -2.47], "As16": [3.16, 2.79, 1.75], "O242": [4.07, 1.38, -2.29], "As10": [-3.06, -3.14, 1.5], "O218": [2.73, -0.19, -4.0], "Al160": [3.1, 2.55, -3.32], "Al248": [1.77, 4.22, -1.59], "O106": [-3.29, -4.38, -1.59], "Al233": [-3.24, -2.97, -2.71], "In1": [4.62, -2.28, -0.53], "In2": [-4.78, -4.45, -0.04], "O101": [5.83, -3.99, -1.34]}, "top, those over 0.1 Å from the start": {"H257": [0.0, 0.0, 0.0], "As13": [0.04, -0.19, 1.51], "In8": [1.72, 1.48, -0.55], "O102": [-2.37, -0.19, -0.9], "O138": [2.19, -0.78, -1.4], "In5": [-1.61, -2.2, -0.17], "O109": [0.3, -2.89, -0.45], "O165": [-0.24, 0.15, -3.13], "Al183": [-1.83, -0.43, -2.56], "Al139": [1.37, -2.36, -1.71], "In23": [-1.44, 1.48, 2.92], "O202": [1.53, 1.96, -2.65], "O103": [0.92, 3.53, -0.55], "In22": [1.82, -1.66, 2.9], "O124": [-1.86, -2.21, -2.5], "Al122": [-0.05, 1.91, -3.48], "As16": [3.11, 2.66, 1.46], "O242": [4.06, 1.3, -2.12], "As10": [-3.09, -3.28, 1.63], "O218": [2.81, -0.32, -4.03], "Al248": [2.01, 4.68, -1.3], "O106": [-2.95, -4.25, -1.3], "Al233": [-3.64, -3.17, -2.66], "In1": [5.44, -2.2, -0.2], "In2": [-4.9, -4.29, -0.14], "O101": [7.03, -4.28, -2.32]}, "end, those over 0.1 Å from the start": {"H257": [-0.68, -0.77, 0.94], "As13": [0.36, 0.17, 1.49], "In8": [1.56, 1.45, -0.57], "O102": [-2.37, -0.24, -0.9], "O138": [2.16, -0.79, -1.43], "In5": [-1.73, -2.44, -0.37], "O109": [0.26, -2.87, -0.45], "O165": [-0.24, 0.15, -3.15], "Al183": [-1.82, -0.43, -2.56], "Al139": [1.35, -2.36, -1.71], "In23": [-1.36, 1.52, 3.01], "O202": [1.52, 1.96, -2.66], "O103": [0.89, 3.54, -0.56], "In22": [1.8, -1.57, 2.96], "O124": [-1.88, -2.22, -2.56], "Al122": [-0.05, 1.9, -3.5], "As16": [3.09, 2.67, 1.44], "O242": [4.07, 1.3, -2.13], "As10": [-3.09, -3.27, 1.64], "O218": [2.81, -0.33, -4.04], "Al160": [3.12, 2.46, -3.28], "Al248": [2.0, 4.67, -1.3], "O106": [-2.92, -4.22, -1.32], "Al233": [-3.69, -3.21, -2.71], "In1": [5.39, -2.16, -0.16], "In2": [-4.96, -4.26, -0.11], "O101": [7.04, -4.32, -2.3]}}, "run_times": ["r²SCAN relaxation in our DFT code (256 atoms): 126 s on 16 vCPUs (AMD EPYC).", "r²SCAN single point with a search for lower states in our DFT code, 4 runs (256 atoms): 126 to 370 s each on 32 vCPUs (AMD EPYC, Intel Xeon).", "sketches of the reaction's routes from a model of springs: 4 s on 2 vCPUs (AMD EPYC).", "searches for saddles and their ends with a learned potential, and not DFT (256 atoms): 38 s on one shared H100.", "r²SCAN single point in our DFT code, 2 runs (256 atoms): 73 to 82 s each on 16 vCPUs (AMD EPYC).", "r²SCAN relaxation of a reaction's end in our DFT code, 4 runs (256 atoms): 116 to 830 s each on 16 vCPUs (AMD EPYC, Intel Xeon).", "search of the reaction's routes with the learned potential PET-MAD (256 atoms): 677 s on 16 vCPUs (AMD EPYC).", "r²SCAN elastic band in our DFT code (256 atoms): 1,171 s on 32 vCPUs (AMD EPYC).", "HSE06 relaxation in our DFT code (256 atoms): 28 s on one H100.", "HSE06 single point with a search for lower states in our DFT code (256 atoms): 52 s on one H200.", "HSE06 relaxation of a reaction's end in our DFT code, 2 runs (256 atoms): 223 to 296 s each on 32 vCPUs (AMD EPYC).", "HSE06 elastic band in our DFT code (256 atoms): 171 s on one H100.", "HSE06 single point with a search for lower states in our DFT code, 3 runs (256 atoms): 49 to 61 s each on one H100.", "HISS single point with a search for lower states in our DFT code, 3 runs (256 atoms): 63 to 64 s each on one H100.", "HISS single point with a search for lower states in our DFT code (256 atoms): 79 s on one H200.", "RPBE single point with a search for lower states in our DFT code, 3 runs (256 atoms): 86 to 188 s each on 32 vCPUs (AMD EPYC, Intel Xeon).", "RPBE single point with a search for lower states in our DFT code (256 atoms): 12 s on one H100.", "r²SCAN displacements of hydrogen in our DFT code, 3 runs (256 atoms): 257 to 453 s each on 16 vCPUs (AMD EPYC, Intel Xeon)."]}